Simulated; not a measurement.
{"formula": "Tm2MoO6", "space_group": "C2/c", "property": "electric field gradients and quadrupole couplings", "method": {"name": "r²SCAN", "program": "our DFT code", "known_error": "In our tests on 74 crystals, 83 quadrupole couplings of various elements lay typically 10% from the measured ones, and within 25% four times in five, though small ones can be far off."}, "notes": ["The gradients are for atoms at rest. Vzz is the tensor's principal value of largest size. A coupling is the size of eQVzz/h, for the isotope's tabulated quadrupole moment Q (Stone, IAEA, INDC(NDS)-0833, 2021). A site's number counts its element's sites in the structure's order.", "Any hyperfine field from the 4f moments of Tm is left out.", "The remaining notes are on the crystal's structure and ground state.", "Tm is calculated as trivalent, with its 4f electrons held in the core, so their moment and levels are left out. Its PAW file is pslibrary's, regenerated with an added f projector that was set by agreement with VASP.", "Tm's empty 4f level may really lie below the conduction band, and narrow the gap.", "The gap in r²SCAN is usually too narrow, unless a real 4f level lies inside it."], "caution": "Some of these results are doubtful; see the notes after them.", "structure": {"cell": {"a": 16.176, "b": 10.855, "c": 5.262, "beta": 108.46}, "sites": [["Tm", "4e", 0, 0.1061, 0.25], ["Tm", "4e", 0, 0.6371, 0.25], ["Tm", "8f", 0.1666, 0.1163, 0.877], ["Mo", "8f", 0.1549, 0.3602, 0.4374], ["O", "8f", 0.0713, 0.2343, 0.5812], ["O", "8f", 0.0794, 0.4699, 0.4875], ["O", "8f", 0.0911, 0.0193, 0.0787], ["O", "8f", 0.1057, 0.2798, 0.1258], ["O", "8f", 0.2286, 0.2956, 0.7444], ["O", "8f", 0.2378, 0.4492, 0.362]], "relaxed_in": "r²SCAN", "starting_structure": "a measured one from the Crystallography Open Database"}, "values": {"sites": {"Tm1": {"Vzz_1e21_V_per_m2": null}, "Tm2": {"Vzz_1e21_V_per_m2": null}, "Tm3": {"Vzz_1e21_V_per_m2": null}, "Mo": {"Vzz_1e21_V_per_m2": 9.48, "asymmetry": 0.89, "isotope": "95Mo", "quadrupole_coupling_size_MHz": 5.04, "highest_NQR_line_MHz": 1.36}, "O1": {"Vzz_1e21_V_per_m2": 3.52, "asymmetry": 0.54, "Vzz_axis": "at 67° to its shortest bond (to Tm)", "isotope": "17O", "quadrupole_coupling_size_MHz": 2.18, "highest_NQR_line_MHz": 0.622}, "O2": {"Vzz_1e21_V_per_m2": 3.49, "asymmetry": 0.58, "Vzz_axis": "towards a neighbouring Mo", "isotope": "17O", "quadrupole_coupling_size_MHz": 2.16, "highest_NQR_line_MHz": 0.612}, "O3": {"Vzz_1e21_V_per_m2": -1.7, "asymmetry": 0.82, "Vzz_axis": "at 44° to its shortest bond (to Tm)", "isotope": "17O", "quadrupole_coupling_size_MHz": 1.05, "highest_NQR_line_MHz": 0.286}, "O4": {"Vzz_1e21_V_per_m2": 3.73, "asymmetry": 0.15, "Vzz_axis": "at 15° to its shortest bond (to Mo)", "isotope": "17O", "quadrupole_coupling_size_MHz": 2.31, "highest_NQR_line_MHz": 0.69}, "O5": {"Vzz_1e21_V_per_m2": 4.47, "asymmetry": 0.69, "Vzz_axis": "at 14° to its shortest bond (to Mo)", "isotope": "17O", "quadrupole_coupling_size_MHz": 2.77, "highest_NQR_line_MHz": 0.77}, "O6": {"Vzz_1e21_V_per_m2": -1.61, "asymmetry": 0.44, "Vzz_axis": "at 85° to its shortest bond (to Mo)", "isotope": "17O", "quadrupole_coupling_size_MHz": 0.997, "highest_NQR_line_MHz": 0.289}}}, "ground_state": {"method": "r²SCAN", "program": "our DFT code", "energy_above_hull_meV_per_atom": 0, "magnetic_order_without_4f_moments": "none"}, "notes_on_the_results": {"notes": ["In 10²¹ V/m², Vzz comes out as −10.3 (asymmetry 0.67) at Tm1, +12.1 (asymmetry 0.87) at Tm2 and +17.9 (asymmetry 0.71) at Tm3. That isn't given as a value, since the 4f electrons are frozen as a round shell, which leaves out their own gradient.", "By Löwdin's projections, O1's p orbital along the axis of Vzz holds 1.64 electrons, and the two across it 1.69 each on average; O4's p orbital along the axis of Vzz holds 1.53 electrons, and the two across it 1.65 each on average; O5's p orbital along the axis of Vzz holds 1.53 electrons, and the two across it 1.67 each on average. These counts move charge from anions to cations, so they compare only between sites with like neighbours, and to about 0.03 electron. In our tests an imbalance of under 0.2 electron followed the gradient poorly.", "Where the asymmetry is near 1, Vzz's sign and axis say little."]}, "run_times": {"this_property": ["Our DFT code, r²SCAN single point with electric field gradients (36 atoms, 105 k-points): 22 s on 16 vCPUs (AMD EPYC).", "Our DFT code, r²SCAN single point (36 atoms, 105 k-points): 32 s on 16 vCPUs (AMD EPYC).", "Together these used 14 vCPU-minutes."]}}